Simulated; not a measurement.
{"formula": "Ti4CAs2N", "space_group": "P-3m1", "property": "electric field gradients and quadrupole couplings", "method": {"name": "r²SCAN", "program": "dft", "known_error": "In our tests on 74 crystals, 83 quadrupole couplings of various elements lay typically 10% from the measured ones, and within 25% four times in five, though small ones can be far off."}, "notes": ["The gradients are for atoms at rest. Vzz is the tensor's principal value of largest size. A coupling is the size of eQVzz/h, for the isotope's tabulated quadrupole moment Q (Stone, IAEA, INDC(NDS)-0833, 2021). A site's number counts its element's sites in the structure's order."], "caution": "Some of these results are doubtful; see the notes after them.", "values": {"sites": {"Ti1": {"Vzz_1e21_V_per_m2": 0.18, "asymmetry": 0.0, "isotope": "49Ti", "quadrupole_coupling_size_MHz": 1.05, "highest_NQR_line_MHz": 0.225}, "Ti2": {"Vzz_1e21_V_per_m2": -0.03}, "C": {"Vzz_1e21_V_per_m2": 0.2, "asymmetry": 0.0}, "As": {"Vzz_1e21_V_per_m2": -9.03, "asymmetry": 0.0, "Vzz_axis": "along c", "isotope": "75As", "quadrupole_coupling_size_MHz": 67.9, "highest_NQR_line_MHz": 34.0}, "N": {"Vzz_1e21_V_per_m2": -0.29, "asymmetry": 0.0, "isotope": "14N", "quadrupole_coupling_size_MHz": 0.142, "highest_NQR_line_MHz": 0.106}}}, "structure": {"cell": {"a": 3.201, "c": 11.757}, "sites": [["Ti", "2d", "1/3", "2/3", 0.0964], ["Ti", "2d", "1/3", "2/3", 0.408], ["C", "1a", 0, 0, 0], ["As", "2d", "1/3", "2/3", 0.7469], ["N", "1b", 0, 0, 0.5]], "relaxed_in": "r²SCAN", "starting_structure": "a calculated one, made by putting other elements into a structure from the Materials Project or the Crystallography Open Database and relaxing it with the learned potential PET-OMat"}, "ground_state": {"method": "r²SCAN", "program": "dft", "energy_above_hull_meV_per_atom": 60, "magnetic_order": "none"}, "notes_on_the_results": {"notes": ["By Löwdin's projections, As's p orbital along the axis of Vzz holds 1.38 electrons, and the two across it 1.23 each on average. These counts move charge from anions to cations, so they compare only between sites with like neighbours, and to about 0.03 electron. In our tests an imbalance of under 0.2 electron followed the gradient poorly.", "At Ti1, Ti2, C and N, a coarser mesh of k-points may change the gradient by up to a quarter, or by 0.04 × 10²¹ V/m² where it is small.", "At Ti2 the asymmetry comes out as 0.00, and 49Ti's coupling and highest NQR line as 0.168 and 0.036 MHz. Only Vzz is given as a value, and it shows only that the gradient is near zero, since in a metal so small a one may be mostly the k-mesh's noise."]}, "run_times": {"this_property": ["r²SCAN single point with electric field gradients, 2 runs (8 atoms): 13 s (2,178 k-points) and 15 s (4,375 k-points) on 16 vCPUs (AMD EPYC).", "r²SCAN single point (8 atoms, 972 k-points): 17 s on 4 vCPUs (AMD EPYC).", "Together these used 8.6 vCPU-minutes."]}}